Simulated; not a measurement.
{"formula": "KTaWO6", "space_group": "Ima2", "property": "relaxed structure and formation energy", "method": {"name": "r²SCAN", "program": "dft", "known_error": "On oxides and halides in our tests, it missed measured formation enthalpies by 0.07 eV per atom and volumes by 1% on average. Its competing phases and elements may have used any of our builds. Put on one zero, their energies agreed within 0.13 meV per atom in nine of ten, but about one magnetic run in fifty ended in another state."}, "notes": ["The values with spin–orbit coupling rest on a further run, with no atom moved. All the others leave it out.", "The hull is built from a list of measured and predicted phases of these elements, in the same method. Most of those were relaxed by a learned potential and then loosely by DFT, which in a few left the potential's cell as it was.", "In our tests the cohesive energies of 22 transition metals missed by 0.4 eV per atom on average, and a compound carries its elements' errors in proportion.", "A label such as O1 counts that element's sites, in the structure's order.", "The formation energy is relative to bcc K, bcc Ta, bcc W and O₂ molecules.", "Our list of phases has no other structure of this formula, so none was compared.", "The relaxed crystal is itself among the listed phases, one from the Materials Project.", "In a wide-gap oxide of Ti, V, Nb, Ta, Mo or W, the gap in r²SCAN is typically 0 to 15% below the measured edge of absorption, by our tests."], "caution": "Some of these results are doubtful; see the notes after them.", "structure": {"cell": {"a": 7.33, "b": 10.116, "c": 7.62}, "sites": [["K", "4b", 0.25, 0.165, 0], ["Ta", "4a", 0, 0, 0.375], ["W", "4b", 0.25, 0.7587, 0.6553], ["O", "4b", 0.25, 0.0695, 0.361], ["O", "4b", 0.25, 0.6773, 0.3698], ["O", "8c", 0.069, 0.6298, 1.0509], ["O", "8c", 0.0692, 0.6293, 0.6851]], "relaxed_in": "r²SCAN", "before_relaxation": {"source": "a calculated one from the Materials Project", "space_group": "Ima2", "cell": {"a": 7.504, "b": 10.551, "c": 7.446}, "sites": [["K", "4b", 0.25, 0.2324, 0], ["Ta", "4a", 0, 0, 0.2834], ["W", "4b", 0.25, 0.7497, 0.5342], ["O", "4b", 0.25, 0.0637, 0.2801], ["O", "4b", 0.25, 0.6935, 0.2819], ["O", "8c", 0.0664, 0.6282, 0.9679], ["O", "8c", 0.0675, 0.6273, 0.5957]]}}, "values": {"formation_energy_eV_per_atom": -2.688, "energy_above_hull_meV_per_atom": 0, "cohesive_energy_eV_per_atom": 6.45, "band_gap_eV": 3.74, "gap_is_direct": false, "least_direct_gap_eV": 3.94, "density_g_per_cm3": 5.88, "volume_Å3_per_atom": 15.7, "magnetic_order": "none", "formation_energy_with_spin_orbit_eV_per_atom": -2.68, "band_gap_with_spin_orbit_eV": 3.7, "least_direct_gap_with_spin_orbit_eV": 3.87, "dimensions_of_bonding": 3, "is_polar": true, "nearest_neighbours_Å": {"W–O": 1.76, "Ta–O": 1.94, "K–O": 2.76}, "neighbours": {"K": "6 O at 2.76 to 3.15 Å [3 more O at 3.55 to 3.60 Å]", "Ta": "6 O (2 at 1.94, 2 at 1.97 and 2 at 2.02 Å) [TaO₆ octahedron]", "W": "6 O (5 at 1.76 to 1.91 and 1 at 2.33 Å) [WO₆ octahedron, uneven bonds, angles 80 to 100°]", "O1": "2 Ta at 1.97 Å (138° apart) and 2 K at 2.89 and 2.92 Å", "O2": "2 W at 1.76 and 2.33 Å (138° apart)", "O3": "1 W at 1.91 Å, 1 Ta at 1.94 Å (W–O–Ta 150°) and 1 K at 3.15 Å", "O4": "1 W at 1.88 Å, 1 Ta at 2.02 Å (W–O–Ta 136°) and 1 K at 2.76 Å"}, "shortest_distances_of_other_pairs_Å": {"Ta–W": 3.61, "Ta–Ta": 3.67, "K–Ta": 3.78, "W–W": 3.81, "K–W": 3.97}, "lowest_mixture_of_other_formulas": [{"formula": "KTaW2O9", "space_group": "P1", "share_of_atoms": 0.481, "formation_energy_eV_per_atom": -2.572, "structure_is_from": "the Materials Project"}, {"formula": "K2Ta4O11", "space_group": "R-3c", "share_of_atoms": 0.315, "formation_energy_eV_per_atom": -3.022, "structure_is_from": "the Materials Project"}, {"formula": "K2W2O7", "space_group": "P2_1/c", "share_of_atoms": 0.204, "formation_energy_eV_per_atom": -2.396, "structure_is_from": "the Materials Project"}], "energy_above_that_mixture_meV_per_atom": -10}, "notes_on_the_results": {"notes": ["DFT reaches this structure both by itself and after a learned potential has taken the relaxation's first steps. No distortion of lower symmetry was looked for, except any that an order of spins or orbitals brings, so the crystal may be unstable against one.", "The crystal's relaxation moved far from the starting structure.", "Through its 6 O, Ta shares corners with 2 Ta (Ta–O–Ta 138°) and 4 W. Through its 6 O, W shares corners with 4 Ta and 2 W (W–O–W 138°). That count leaves out K.", "No moments survive from a start with parallel spins.", "The band gap is indirect, from the zone-boundary point k = (0, 1, 0) to Γ. The least direct gap lies at the zone-boundary point k = (0, 0.5, 0.5). Here k is in the reciprocal axes of the conventional cell."]}, "run_times": {"relaxation_and_ground_state": ["The learned potential PET-MAD, first guess at the structure, which DFT may not use (18 atoms): 15 s on 4 vCPUs (AMD EPYC).", "r²SCAN single point, 4 runs (18 atoms): from 11 s (3×3×3 k-mesh) to 26 s (45 k-points, spin-polarised) on 4 vCPUs, summing to 66 s.", "r²SCAN relaxation, 2 runs (18 atoms, 8 steps): 23 s (3×3×3 k-mesh) and 24 s (45 k-points) on 4 vCPUs (Intel Xeon 6975P-C).", "r²SCAN single point with band energies, 2 runs (18 atoms, 45 k-points): 23 s (bands at 55 k-points) and 41 s (bands at 38 k-points) on 4 vCPUs.", "r²SCAN+SOC single point with band energies (18 atoms, 3×3×3 k-mesh, bands at 11 k-points): 73 s on 4 vCPUs (Intel Xeon Platinum 8488C).", "Together these used 18 vCPU-minutes."]}}